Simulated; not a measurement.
{"formula": "CaGeF4", "space_group": "Amm2", "property": "effective masses", "method": {"name": "r²SCAN without spin–orbit coupling or phonons, as the bare bands' conductivity masses, averaged over each edge's carriers at 300 K", "program": "The DFT code and BoltzTraP2 26.3.1", "known_error": "We have no test on bands as narrow as its holes', whose masses depend strongly on the functional, and whose real carriers often hop as small polarons, while in our tests the electrons' masses of 12 semiconductors were 8% off HSE06's."}, "notes": ["A carrier's mass is the harmonic mean over directions.", "The distance to the next band is the least at one k-point, among the states within 0.1 eV of the edge.", "Coordinates of k are in the reciprocal axes of the conventional cell.", "The remaining notes are on the crystal's structure and ground state.", "The gap of a halide in r²SCAN is typically 25 to 35% too narrow, by our tests."], "structure": {"cell": {"a": 5.389, "b": 5.519, "c": 5.682}, "sites": [["Ca", "2a", 0, 0, 0], ["Ge", "2b", 0.5, 0, 0.4354], ["F", "8f", 0.2461, 0.2309, 0.2675]], "relaxed_in": "r²SCAN", "starting_structure": "a calculated one from the Alexandria database"}, "values": {"electron_mass_mₑ": 0.6, "electron_masses_by_direction_mₑ": {"along a": 0.58, "along b": 0.59, "along c": 0.62}, "electron_density_of_states_mass_mₑ": 0.59, "effective_density_of_conduction_states_at_300_K_per_cm3": 1.1e+19, "conduction_bottom_at": "zone-boundary point k = (0.5, 0, 0)", "distance_to_the_next_conduction_band_eV": 1.8, "hole_mass_mₑ": 3.2, "hole_masses_by_direction_mₑ": {"along a": 1.9, "along c": 4.6, "along b": 5.3}, "hole_density_of_states_mass_mₑ": 3.5, "effective_density_of_valence_states_at_300_K_per_cm3": 1.7e+20, "valence_top_at": "zone-boundary point k = (0.5, 0, 1)", "distance_to_the_next_valence_band_eV": 2.59}, "ground_state": {"method": "r²SCAN", "program": "dft", "energy_above_hull_meV_per_atom": 149, "magnetic_order": "none"}, "run_times": {"this_property": ["r²SCAN single point with band energies, 5 runs (6 atoms, 96 k-points): from 8 s (bands at 126 k-points) to 12 s (bands at 320 k-points) on 4 vCPUs (AMD EPYC), summing to 50 s.", "BoltzTraP2, band interpolation and Boltzmann transport (6 atoms, 2 bands, 490 irreducible k-points): 6 s on 4 vCPUs (AMD EPYC).", "Together these used 3.7 vCPU-minutes."]}}